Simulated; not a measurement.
{"formula": "Ba3CaAl8", "space_group": "R3m", "property": "plasma frequency and Fermi velocity", "method": {"name": "r²SCAN", "program": "The DFT code and BoltzTraP2 26.3.1", "known_error": "In our tests on 28 metals, its plasma frequencies missed the measured ones by 13% in the median and were mostly too high, most of all in the magnets Fe and FeSn, at 1.7 and 2.6 times the measured."}, "notes": ["BoltzTraP2 interpolated the bands from 512 irreducible k-points. The sums over the Fermi surface are at 300 K, without spin–orbit coupling. The plasma frequency is Drude's, unscreened. All electrons are taken to have one mean free path λ, which isn't calculated. Correlations that make electrons heavier are left out."], "values": {"plasma_frequency_eV": 4.42, "rms_fermi_velocity_1e5_m_per_s": 6.12, "resistivity_times_mean_free_path_1e-16_ohm_m2": 16.1, "lowest_plasma_frequency_eV": 4.18, "highest_plasma_frequency_eV": 4.54, "resistivity_times_mean_free_path_along_best_axis_1e-16_ohm_m2": 15.2, "resistivity_times_mean_free_path_along_worst_axis_1e-16_ohm_m2": 18.1}, "structure": {"cell": {"a": 5.925, "c": 29.11}, "sites": [["Ba", "3a", 0, 0, 0], ["Ba", "3a", 0, 0, 0.125], ["Ba", "3a", 0, 0, 0.5], ["Ca", "3a", 0, 0, 0.6252], ["Al", "3a", 0, 0, 0.3132], ["Al", "3a", 0, 0, 0.8115], ["Al", "9b", 0.1667, 0.8333, 0.8979], ["Al", "9b", 0.1671, 0.8329, 0.3938]], "relaxed_in": "r²SCAN", "starting_structure": "a calculated one from the Alexandria database"}, "ground_state": {"method": "r²SCAN", "program": "dft", "energy_above_hull_meV_per_atom": 71, "magnetic_order": "none"}, "notes_on_the_results": {"notes": ["The plasma frequency is 4.54 eV in the ab plane and 4.18 along c, with a root mean square of 4.42. On their own k-mesh, these sums have 0.49 states per eV and atom at the Fermi level.", "The resistivity times λ is 15.2 × 10⁻¹⁶ Ω m² in the ab plane and 18.1 along c, with a harmonic mean of 16.1."]}, "run_times": {"this_property": ["r²SCAN single point with band energies, 7 runs (12 atoms, 196 k-points): from 10 s (bands at 35 k-points) to 29 s (bands at 320 k-points) on 16 vCPUs (AMD EPYC), summing to 2.4 min.", "BoltzTraP2, band interpolation and Boltzmann transport, 4 runs (12 atoms, 7 bands): from 4 s (35 irreducible k-points) to 6 s (512 irreducible k-points) on 4 vCPUs (Intel Xeon), summing to 20 s.", "Together these used 40 vCPU-minutes."]}}